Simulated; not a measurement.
{"formula": "Rb2CeO3", "space_group": "C2/m", "property": "lattice thermal conductivity", "of": {"temperature_K": 600}, "method": {"name": "the phonons' Boltzmann equation with three-phonon, four-phonon and isotope scattering, and wave-like tunnelling between branches, on forces from r²SCAN", "program": "The DFT code, phono3py 4.13 and FourPhonon 1.3, with our own scripts for the force constants", "known_error": "In our tests near 300 K, some in PBEsol, crystals that were too anharmonic for this method or had imaginary modes came out at 0.3 to 4 times the measured value."}, "notes": ["The crystal is taken as perfectly ordered, and any mixing of its elements on one kind of site, as in a solid solution, would usually lower the conductivity, and greatly if their masses differ widely.", "An element's sites are numbered in the order in which the structure lists them.", "Wavevectors q are in the reciprocal axes of the conventional cell.", "The remaining notes are on the crystal's structure and ground state.", "The gap in r²SCAN is typically 20 to 30% too narrow, by our tests."], "caution": "Some of these results are doubtful; see the notes after them.", "values": {"conductivity_W_per_m_K": null}, "structure": {"cell": {"a": 6.376, "b": 10.998, "c": 6.913, "beta": 108.3}, "sites": [["Rb", "2a", 0, 0, 0], ["Rb", "2d", 0, 0.5, 0.5], ["Rb", "4g", 0, 0.3446, 0], ["Ce", "4h", 0, 0.1671, 0.5], ["O", "4i", 0.1664, 0, 0.6838], ["O", "8j", 0.2354, 0.1993, 0.3127]], "relaxed_in": "r²SCAN", "starting_structure": "a calculated one from the Materials Project"}, "ground_state": {"method": "r²SCAN", "program": "dft", "energy_above_hull_meV_per_atom": 0, "magnetic_order": "none"}, "notes_on_the_results": {"notes": ["The conductivity isn't settled, since at 600 K the calculated widths of its phonons are on average 13.7% of their frequencies, and we trust this perturbation theory only up to 8%. The fitted force constants give no imaginary phonon.", "The solution itself came to 0.88 W/(m K), as a mean over directions. That and the figures below may be far off, and count as no values. In our tests, crystals that were too anharmonic mostly came out at 0.4 to 0.9 times their measured conductivities, but CuI at 4 times. The force constants were fitted to the forces in 118 randomly displaced supercells, with Born charges found by perturbation theory with r²SCAN.", "By direction, the solution came to 1.07 W/(m K) along a, 0.92 along b and 0.69 along c, and its principal values are 0.65, 0.92 and 1.07. The lowest lies 1° from the normal to a and b.", "The heat capacity is 2.10 MJ/(m³ K). In displacements as large as classical thermal motion's, the cubic forces are 25% of the harmonic ones. The strongest bonds set that figure, which says little of a loosely held atom. Over all the modes, most of which carry little heat, the phonons' widths are on average 13.7% of their frequencies. Four-phonon collisions make 28% of the scattering of those that carry the heat.", "Half of the heat is carried by phonons below 75 cm⁻¹, and nine tenths below 307, in a spectrum that reaches 517. Half is carried by free paths of over 1.3 nm, in modes that hold 4.3% of the heat capacity. Half is carried by phonons that are faster than 1.9 km/s, and half by those that live longer than 0.87 ps. These medians follow whichever modes still carry the heat, so more scattering can raise them.", "By frequency, in steps of 50 cm⁻¹ from zero, the shares of the heat are 36, 25, 16, 6, 2, 4, 5 and 2%, with 4% above 400. By branch, counted from the lowest at each wavevector, the first 6 carry 11, 17, 8, 7, 3 and 3%, and the other 30 together 51%.", "These are the 8 modes with the largest shares of the heat on this mesh of 810 wavevectors, each with its number of equivalent wavevectors, its frequency, speed and lifetime, and their joint share: branch 2 at q = (1/9, 0, −1/9), ×2, 18 cm⁻¹, 2.8 km/s, 17 ps, 2.5%; branch 1 at q = (1/9, 0, −1/9), ×2, 16 cm⁻¹, 2.4 km/s, 16 ps, 1.8%; branch 2 at q = (1/9, 0, 0), ×2, 16 cm⁻¹, 2.5 km/s, 13 ps, 1.6%; branch 2 at q = (0, 1/5, 1/9), ×4, 23 cm⁻¹, 2.7 km/s, 6.0 ps, 1.5%; branch 2 at q = (0, 1/5, 0), ×2, 15 cm⁻¹, 2.3 km/s, 14 ps, 1.4%; branch 1 at q = (1/9, 0, 0), ×2, 14 cm⁻¹, 2.6 km/s, 8.3 ps, 1.1%; branch 2 at q = (1/9, 1/5, 0), ×4, 21 cm⁻¹, 2.2 km/s, 6.5 ps, 1.0%; branch 1 at q = (1/9, 1/5, −1/9), ×4, 21 cm⁻¹, 2.2 km/s, 5.3 ps, 0.9%. The modes nearest Γ also stand for the longer waves that the mesh misses, so their shares, and those of the lowest frequencies, depend on the mesh. The four-phonon rates are sampled at random, so the lifetime and share of a mode that is scattered mostly that way can be far off.", "It would be 30% higher without four-phonon scattering, the same with one isotope of each element, and the same by relaxation times, which treat every collision as resisting the flow. Tunnelling between modes gives 51% of it, or 0.45 W/(m K), which is left out of the shares of the heat above. Our own correction for the longest sound waves, which phono3py's mesh samples poorly, gives 4% of the conductivity. In grains of 100 nm, whose walls scatter every phonon, it is 0.86 W/(m K), or 98% as much. That includes 0.45 W/(m K) of tunnelling, which was calculated again with the walls' scattering added to the modes' widths. Of the heat in those grains, tunnelling aside, half is carried below 80 cm⁻¹ and nine tenths below 315, and the lowest three branches carry 32%. With tunnelling, the conductivity within such a grain is 1.04 W/(m K) along a, 0.91 along b and 0.66 along c. Tunnelling isn't calculated again for the mean values without four-phonon scattering and with one isotope of each element, but is held at 0.45 W/(m K).", "By the fitted force constants, the lowest optical mode at Γ is 31 cm⁻¹, with 75% of its kinetic energy on Rb (44% on Rb3 and 27% on Rb1) and 18% on Ce; and the lowest mode of the waves that double the cell, at q = (0, 0, 1/2), is 25 cm⁻¹, moving the atoms mostly along a, with 100% of its kinetic energy on Rb (63% on Rb3 and 37% on Rb1). Under 40 cm⁻¹ the fit can be off by tens of cm⁻¹, and can hide a weak instability. A mode can be low because its atoms are heavy, so these shares needn't show which atom is held most loosely.", "At 600 K its phonons are strongly damped. Heat then also shifts their frequencies, which is left out, and can change the value by a third or more.", "A separate calculation of its harmonic spectrum, by frozen waves, found no imaginary mode at its own wavevectors.", "The remaining notes are on the crystal's structure and ground state.", "Only estimates put some other structures of this formula higher, so one may still be lower. They rest partly on a stored DFT result in the DFT code's r²SCAN+rVV10, shifted by a fit to the scale of the DFT code's r²SCAN, and partly on structures that a learned potential relaxed, and DFT didn't."]}, "run_times": {"this_property": ["Drawing of randomly displaced supercells: 1 s on 4 vCPUs (Intel Xeon).", "r²SCAN single point, 62 runs: from 5 s (60 atoms, 4 k-points) to 35 s (60 atoms, 2×2×2 k-mesh) on 16 vCPUs, summing to 16 min.", "r²SCAN single point, 60 runs: from 17 s (36 atoms, 4 k-points) to 42 s (48 atoms, 4 k-points) on 4 vCPUs (Intel Xeon), summing to 28 min.", "r²SCAN DFPT permittivity and Born charges with their ground state (12 atoms, 84 k-points, 192-point k-mesh for the field's response in a reduced basis, 320-point k-mesh for the sum of the electric susceptibility): 4.1 min on 16 vCPUs (Intel Xeon).", "phono3py and FourPhonon, phonon Boltzmann transport with three-phonon scattering and randomly sampled four-phonon processes, after a fit of force constants to given forces (12 atoms, 810 three-phonon q-points): 7.9 min on 16 vCPUs (Intel Xeon).", "Together these used 9.3 vCPU-hours."]}}